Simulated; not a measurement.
{"material": "amorphous SiO₂/largely crystalline HfO₂ with an oxide layer of 75% Ga and 25% Al", "family": "dipole layers between amorphous silica and largely crystalline hafnia", "design": {"dopant": "Al", "codopant": "Ga", "share": 75}, "added_cations_1e14_per_cm2": {"Al": 1.81, "Ga": 5.44}, "method": "Learned potentials made this structure. NEP89 quenched the two films, and PET-MAD relaxed them, and then, with every mass set to 25 u, melted the middle of the stack at 5000 K, held it at 3200 K for 4.5 ps, cooled it to 1400 K in 9 ps and then to 100 K, and relaxed it. r²SCAN at 500 eV (PAW, Γ point, dipole correction) then relaxed it for up to 12 steps, towards 0.12 eV/Å. Atoms tagged 0 stayed where the potentials put them, and those tagged 2 moved as one body. The undoped stacks' and crystalline oxides' values were calculated beforehand in the DFT code, with the same PAW files. A threshold shift is the vacuum step of a blank, which is the same stack with a layer of HfO₂, less this stack's.", "check_against_measurements": "This method missed its check: for six elements, differences between mean shifts were 0.32 V off, where 0.25 was allowed and predicting no change gives 0.44. That supports a large change's direction, and not its size. The other quantities are unchecked. Measured with Al alone, in other stacks: +40 mV for each 10¹⁴/cm² (Suarez-Segovia et al., IEEE Electron Device Letters), and +0.12 V for 0.56 nm of its oxide (Zheng et al., IEEE Transactions on Electron Devices, 2022). No measured shift was compared for Ga.", "limits": "There is no silicon channel, gate metal or fixed charge, and the layer was put at the interface by hand. The potentials have no explicit long-range electrostatics. PET-MAD's energies favour large dipoles more than r²SCAN's do, so it probably exaggerates differences between layers. The slab's free faces can set its gap. The melt's height is fixed by an assumed volume for each oxide, which the added thickness mostly repeats.", "note": "This is one small glass. Its step scatters from glass to glass by 0.6 to 1.2 V, depending on the layer, so only the mean of many is a prediction. A state's shares are as the DFT code divides it among the atoms, and another division would give other shares.", "zero_of_the_shifts": "The blank only adds HfO₂ to HfO₂, which should shift nothing, yet its vacuum step lies 0.26 ± 0.05 V from that of the stack with no layer, for an unknown cause. So the zero of these shifts is unsure by about that much, and those from the blank were mostly more negative than the measured ones.", "threshold_shift_of_all_cells_V": {"mean": 0.098, "standard_error": 0.073, "cells": 128, "mean_from_the_stack_with_no_layer": 0.363}, "r2SCAN": {"vacuum_step_hafnia_less_silica_eV": -2.59, "slab_gap_eV": 3.892, "highest_filled_state_shares": {"O": 0.96, "Si": 0.03, "Hf": 0.0, "Ga": 0.01, "Al": 0.0}, "lowest_empty_state_shares": {"O": 0.46, "Si": 0.01, "Hf": 0.48, "Ga": 0.06, "Al": 0.0}, "threshold_shift_V": 0.945, "largest_force_left_eV_per_angstrom": 0.043, "dopants": {"Al": {"effective_coordination_number": 4.44, "oxygen_bond_angstrom": 1.827, "share_of_its_oxygens_on_Si": 0.14, "share_of_its_oxygens_on_Hf": 0.71}, "Ga": {"effective_coordination_number": 3.81, "oxygen_bond_angstrom": 1.834, "share_of_its_oxygens_on_Si": 0.74, "share_of_its_oxygens_on_Hf": 0.26}}, "Si_O_Si_bridges": 39, "oxygens_on_one_Si": 18, "O_O_bonds": 0}, "structure_from_the_learned_potentials": {"cell_angstrom": [10.5, 10.5, 29.0], "elements": "O O O O O O Si Si Si O O O Si O Si Si Si Si O O O O O Si O O O Si O O Si O O O Si O O O Si O O Si O O O O O Si Si O Si O O O O O Si O O Si O Si O Si Si Si O O Si O O O O Hf Hf O Hf Hf O O Hf O O O Hf O O O O O O O Hf O Hf O O O O O Hf Hf O O O Hf Hf Hf O Hf O Hf O O O Hf O Hf O O O O O Hf O O O O O Hf O O Hf O Hf O O O Hf O O Hf Hf O O O Ga Ga O Ga O Al O O O O O Ga Ga O Ga O Al O", "tags": "11001100000011010001100001110101101101101100000100001011100001010101011112222112122221212122212121222122211211112112121221211112221211111111221211111111111111111111", "positions_angstrom": [[2.107, 5.158, 13.649], [1.279, 5.522, 16.037], [2.245, 6.961, 6.204], [9.739, 0.756, 5.417], [2.53, 9.557, 12.298], [6.682, 10.312, 10.651], [4.377, 3.445, 6.985], [8.325, 4.834, 6.765], [2.793, 5.748, 7.132], [3.972, 4.904, 6.353], [1.731, 2.239, 9.055], [9.006, 8.667, 5.745], [5.509, 8.225, 14.015], [1.715, 7.167, 12.11], [6.05, 4.673, 8.993], [1.759, 1.371, 14.688], [5.438, 9.182, 6.821], [8.047, 7.608, 6.542], [8.058, 1.578, 7.188], [1.076, 4.26, 10.808], [3.685, 5.412, 10.98], [2.16, 9.079, 7.954], [0.265, 2.458, 6.994], [9.608, 6.411, 8.776], [4.755, 3.789, 8.545], [7.178, 4.032, 10.013], [7.266, 4.534, 18.096], [2.188, 8.493, 11.158], [3.973, 8.956, 6.146], [10.122, 4.359, 14.322], [6.451, 1.424, 7.065], [7.802, 3.074, 14.686], [1.706, 2.945, 15.177], [10.213, 9.863, 7.624], [8.702, 4.185, 10.61], [9.683, 2.926, 10.124], [1.187, 9.284, 5.546], [5.621, 6.142, 9.557], [6.797, 10.309, 12.277], [9.506, 5.06, 7.878], [9.271, 5.731, 10.239], [1.147, 4.432, 14.833], [5.422, 9.258, 8.464], [1.712, 4.614, 7.604], [3.032, 2.526, 6.871], [6.487, 8.022, 6.415], [5.645, 2.652, 6.353], [4.072, 6.525, 9.881], [9.346, 2.083, 6.327], [3.34, 6.514, 8.444], [2.411, 8.58, 6.418], [6.914, 4.845, 7.612], [8.247, 10.436, 12.954], [8.411, 7.38, 8.151], [1.006, 9.131, 10.186], [1.382, 1.72, 11.499], [0.824, 2.729, 10.378], [0.404, 7.352, 8.547], [8.251, 6.157, 5.828], [1.647, 2.975, 7.626], [6.047, 0.08, 6.262], [7.33, 6.426, 15.47], [5.942, 1.275, 8.598], [8.556, 4.211, 13.83], [10.173, 9.781, 6.003], [5.472, 0.042, 9.56], [8.738, 3.546, 5.844], [3.56, 7.97, 10.451], [0.667, 8.96, 8.568], [7.809, 5.618, 14.162], [8.697, 6.517, 16.443], [4.106, 0.444, 10.337], [2.04, 6.969, 19.703], [2.006, 4.504, 22.051], [9.003, 4.498, 22.057], [0.254, 0.362, 21.759], [0.26, 7.087, 23.152], [5.515, 0.479, 18.06], [3.668, 1.356, 18.018], [7.258, 5.613, 21.772], [1.88, 0.298, 18.158], [7.258, 0.364, 21.766], [5.509, 5.944, 23.583], [0.239, 3.084, 21.568], [3.756, 1.834, 23.152], [2.244, 0.383, 15.964], [2.005, 0.694, 23.569], [9.791, 8.7, 14.949], [5.503, 3.132, 23.536], [2.009, 9.506, 19.798], [2.015, 8.387, 23.515], [3.774, 8.336, 21.564], [0.251, 1.836, 23.151], [0.388, 0.857, 14.114], [3.764, 7.089, 23.151], [9.156, 9.426, 19.939], [9.01, 8.385, 23.529], [3.787, 9.362, 17.65], [2.01, 5.948, 23.575], [1.998, 3.134, 23.518], [5.51, 9.749, 22.047], [0.277, 8.133, 19.457], [9.006, 0.689, 23.577], [3.759, 0.364, 21.757], [5.514, 8.386, 23.527], [7.196, 3.014, 19.46], [7.33, 8.466, 19.486], [5.509, 4.498, 22.06], [4.593, 9.431, 14.769], [5.317, 5.434, 18.034], [0.271, 6.604, 18.042], [1.994, 5.405, 18.246], [5.501, 0.689, 23.575], [5.413, 4.278, 19.88], [8.995, 4.203, 19.968], [7.254, 1.835, 23.159], [3.687, 4.13, 17.886], [9.005, 9.748, 22.05], [3.613, 6.647, 17.834], [9.013, 5.942, 23.581], [3.764, 3.085, 21.571], [1.877, 1.727, 19.648], [3.762, 5.611, 21.767], [0.21, 7.572, 16.142], [8.598, 0.677, 15.957], [5.416, 9.56, 19.79], [5.735, 7.111, 19.143], [8.997, 3.132, 23.535], [7.252, 3.082, 21.574], [2.008, 9.753, 22.044], [0.174, 4.053, 18.04], [0.256, 5.61, 21.766], [3.781, 8.08, 19.33], [2.064, 4.248, 19.916], [0.067, 2.652, 19.478], [5.631, 1.192, 15.867], [0.034, 1.084, 17.961], [8.762, 1.678, 19.486], [9.086, 5.382, 18.243], [5.556, 1.755, 19.591], [0.254, 8.335, 21.566], [7.262, 7.089, 23.158], [3.684, 2.833, 19.464], [7.264, 8.334, 21.569], [4.465, 7.032, 13.784], [8.754, 7.005, 19.372], [4.789, 0.795, 14.295], [2.09, 5.293, 11.74], [6.091, 8.874, 12.686], [9.356, 10.391, 14.401], [6.755, 7.873, 14.994], [8.711, 0.703, 17.839], [5.816, 0.981, 12.863], [7.385, 9.888, 18.047], [6.074, 5.784, 16.252], [3.104, 1.296, 13.677], [2.071, 7.946, 15.222], [3.16, 9.236, 15.904], [2.681, 7.003, 13.765], [7.193, 1.92, 17.607], [2.884, 0.733, 11.661], [0.712, 8.98, 17.571], [7.294, 1.865, 15.792], [8.579, 4.047, 12.23]]}, "structure_after_r2SCAN": {"cell_angstrom": [10.5, 10.5, 29.0], "elements": "O O O O O O Si Si Si O O O Si O Si Si Si Si O O O O O Si O O O Si O O Si O O O Si O O O Si O O Si O O O O O Si Si O Si O O O O O Si O O Si O Si O Si Si Si O O Si O O O O Hf Hf O Hf Hf O O Hf O O O Hf O O O O O O O Hf O Hf O O O O O Hf Hf O O O Hf Hf Hf O Hf O Hf O O O Hf O Hf O O O O O Hf O O O O O Hf O O Hf O Hf O O O Hf O O Hf Hf O O O Ga Ga O Ga O Al O O O O O Ga Ga O Ga O Al O", "tags": "11001100000011010001100001110101101101101100000100001011100001010101011112222112122221212122212121222122211211112112121221211112221211111111221211111111111111111111", "positions_angstrom": [[2.05, 5.242, 13.555], [1.244, 5.671, 15.915], [2.245, 6.961, 6.204], [9.739, 0.756, 5.417], [2.532, 9.615, 12.254], [6.691, 10.365, 10.571], [4.377, 3.445, 6.985], [8.325, 4.834, 6.765], [2.793, 5.748, 7.132], [3.972, 4.904, 6.353], [1.731, 2.239, 9.055], [9.006, 8.667, 5.745], [5.427, 8.367, 13.896], [1.68, 7.225, 12.019], [6.05, 4.673, 8.993], [1.688, 1.526, 14.53], [5.438, 9.182, 6.821], [8.047, 7.608, 6.542], [8.058, 1.578, 7.188], [1.072, 4.312, 10.699], [3.697, 5.468, 10.992], [2.16, 9.079, 7.954], [0.265, 2.458, 6.994], [9.608, 6.411, 8.776], [4.755, 3.789, 8.545], [7.158, 4.022, 10.012], [7.148, 4.731, 17.888], [2.197, 8.549, 11.108], [3.973, 8.956, 6.146], [10.042, 4.53, 14.277], [6.451, 1.424, 7.065], [7.715, 3.257, 14.608], [1.637, 3.076, 15.076], [10.213, 9.863, 7.624], [8.689, 4.197, 10.561], [9.664, 2.946, 10.065], [1.187, 9.284, 5.546], [5.632, 6.149, 9.55], [6.758, 10.411, 12.179], [9.506, 5.06, 7.878], [9.248, 5.747, 10.231], [1.08, 4.561, 14.736], [5.422, 9.258, 8.464], [1.712, 4.614, 7.604], [3.032, 2.526, 6.871], [6.487, 8.022, 6.415], [5.645, 2.652, 6.353], [4.09, 6.556, 9.867], [9.346, 2.083, 6.327], [3.34, 6.514, 8.444], [2.411, 8.58, 6.418], [6.914, 4.845, 7.612], [8.212, 10.526, 12.826], [8.411, 7.38, 8.151], [0.999, 9.189, 10.168], [1.329, 1.781, 11.479], [0.795, 2.769, 10.332], [0.404, 7.352, 8.547], [8.251, 6.157, 5.828], [1.647, 2.975, 7.626], [6.047, 0.08, 6.262], [7.256, 6.591, 15.268], [5.942, 1.275, 8.598], [8.498, 4.352, 13.737], [10.173, 9.781, 6.003], [5.45, 0.047, 9.525], [8.738, 3.546, 5.844], [3.571, 8.012, 10.42], [0.667, 8.96, 8.568], [7.73, 5.773, 13.963], [8.614, 6.676, 16.236], [4.083, 0.452, 10.299], [1.923, 7.184, 19.505], [1.879, 4.73, 21.831], [8.876, 4.724, 21.837], [0.127, 0.589, 21.539], [0.132, 7.314, 22.932], [5.391, 0.677, 17.866], [3.553, 1.56, 17.817], [7.13, 5.839, 21.552], [1.766, 0.5, 17.961], [7.13, 0.59, 21.546], [5.382, 6.17, 23.363], [0.112, 3.311, 21.348], [3.628, 2.061, 22.932], [2.146, 0.521, 15.79], [1.877, 0.921, 23.349], [9.736, 8.862, 14.768], [5.376, 3.358, 23.316], [1.882, 9.722, 19.6], [1.887, 8.614, 23.295], [3.646, 8.563, 21.344], [0.124, 2.062, 22.931], [0.302, 1.046, 13.972], [3.637, 7.316, 22.932], [9.034, 9.646, 19.714], [8.883, 8.611, 23.309], [3.662, 9.558, 17.472], [1.883, 6.174, 23.355], [1.871, 3.36, 23.298], [5.383, 9.976, 21.828], [0.152, 8.338, 19.247], [8.879, 0.916, 23.357], [3.632, 0.59, 21.537], [5.387, 8.612, 23.307], [7.078, 3.221, 19.246], [7.2, 8.662, 19.274], [5.382, 4.725, 21.84], [4.52, 9.575, 14.642], [5.205, 5.642, 17.818], [0.155, 6.794, 17.868], [1.89, 5.618, 18.047], [5.374, 0.916, 23.355], [5.294, 4.502, 19.668], [8.876, 4.42, 19.76], [7.126, 2.062, 22.939], [3.578, 4.336, 17.675], [8.878, 9.975, 21.83], [3.502, 6.859, 17.637], [8.885, 6.168, 23.361], [3.636, 3.311, 21.351], [1.765, 1.942, 19.434], [3.634, 5.838, 21.547], [0.125, 7.741, 15.958], [8.504, 0.823, 15.804], [5.292, 9.768, 19.594], [5.62, 7.317, 18.929], [8.87, 3.359, 23.315], [7.124, 3.309, 21.354], [1.881, 9.98, 21.824], [0.045, 4.242, 17.827], [0.129, 5.836, 21.546], [3.665, 8.281, 19.133], [1.935, 4.453, 19.707], [-0.047, 2.858, 19.268], [5.532, 1.341, 15.72], [-0.086, 1.276, 17.783], [8.647, 1.887, 19.311], [8.968, 5.578, 18.035], [5.436, 1.974, 19.384], [0.126, 8.561, 21.346], [7.135, 7.316, 22.938], [3.567, 3.043, 19.244], [7.136, 8.56, 21.349], [4.416, 7.139, 13.715], [8.621, 7.219, 19.146], [4.719, 0.929, 14.142], [2.062, 5.349, 11.648], [5.988, 9.003, 12.56], [9.297, 10.557, 14.265], [6.71, 8.061, 14.845], [8.6, 0.881, 17.683], [5.816, 1.114, 12.77], [7.254, 10.082, 17.85], [5.985, 5.974, 16.048], [3.042, 1.438, 13.54], [1.989, 8.072, 15.068], [3.059, 9.382, 15.727], [2.638, 7.075, 13.661], [7.098, 2.102, 17.431], [2.827, 0.788, 11.562], [0.607, 9.168, 17.373], [7.198, 2.001, 15.632], [8.595, 4.056, 12.174]]}, "run_times": ["melt and quench of 2 cells with the learned potential PET-MAD, 64 runs (164 atoms): 2,758 to 4,999 s each on 4 vCPUs (AMD EPYC, Intel Xeon).", "r²SCAN relaxation, 128 runs (164 atoms): 114 to 558 s each on 16 vCPUs (AMD EPYC, Intel Xeon).", "HSE06 single point, 4 runs (164 atoms): 427 to 525 s each on 16 vCPUs (AMD EPYC)."]}